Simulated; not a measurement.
{"formula": "Sc2NiSn", "space_group": "P2_1/m", "property": "relaxed structure and formation energy", "method": {"name": "r²SCAN", "program": "dft", "known_error": "On alloys and other crystals with few anions or none in our tests, it missed measured formation enthalpies by 0.05 eV per atom and volumes by 1.5% on average. Its competing phases and elements may have used any of our builds. Put on one zero, their energies agreed within 0.13 meV per atom in nine of ten, but about one magnetic run in fifty ended in another state."}, "notes": ["A learned potential took the relaxation's first steps, and DFT finished it. No distortion of lower symmetry was looked for, except any that an order of spins or orbitals brings, so the crystal may be unstable against one.", "The values with spin–orbit coupling rest on a further run, with no atom moved. All the others leave it out.", "The hull is built from a list of measured and predicted phases of these elements, in the same method. Most of those were relaxed by a learned potential and then loosely by DFT, which in a few left the potential's cell as it was.", "In our tests the cohesive energies of 22 transition metals missed by 0.4 eV per atom on average, and a compound carries its elements' errors in proportion.", "The states at the Fermi level are averaged over about 0.1 eV.", "A label such as Sc1 counts that element's sites, in the structure's order.", "The formation energy is relative to hcp Sc (ferromagnetic in r²SCAN, unlike the real metal; the moments lower that metal by about 40 meV per Sc atom), ferromagnetic fcc Ni and grey Sn.", "Our list of phases has no other structure of this formula, so none was compared.", "r²SCAN puts grey tin, the reference for Sn, about 0.1 eV per atom too far below white tin, the metal (against the real difference in Mehl et al., arXiv:2010.07168). So a metal's formation energy can be about 0.1 eV too high for each Sn atom, as our fit to measured intermetallics also finds, with a wide scatter. That changes its energy above the hull only where elemental Sn is a competing phase."], "values": {"formation_energy_eV_per_atom": -0.592, "energy_above_hull_meV_per_atom": 66, "cohesive_energy_eV_per_atom": 4.58, "band_gap_eV": 0.0, "states_at_fermi_level_per_eV_per_atom": 0.35, "unenhanced_sommerfeld_coefficient_mJ_per_K2_per_mol_of_atoms": 0.83, "density_g_per_cm3": 5.67, "volume_Å3_per_atom": 19.57, "magnetic_order": "none", "formation_energy_with_spin_orbit_eV_per_atom": -0.592, "band_gap_with_spin_orbit_eV": 0.0, "states_at_fermi_level_with_spin_orbit_per_eV_per_atom": 0.35, "dimensions_of_bonding": 3, "is_polar": false, "nearest_neighbours_Å": {"Sc–Ni": 2.72, "Ni–Sn": 2.73}, "neighbours": {"Sc1": "4 Ni (1 at 2.72, 2 at 2.73 and 1 at 3.15 Å), 3 Sn (2 at 2.90 and 1 at 2.96 Å) and 5 Sc (2 at 3.16, 1 at 3.22 and 2 at 3.40 Å)", "Sc2": "3 Ni (1 at 2.75 and 2 at 2.92 Å), 4 Sn (2 at 3.00 and 2 at 3.01 Å) and 5 Sc (1 at 3.22, 2 at 3.34 and 2 at 3.40 Å)", "Ni": "7 Sc at 2.72 to 3.15 Å and 3 Sn (2 at 2.73 and 1 at 3.03 Å)", "Sn": "3 Ni (2 at 2.73 and 1 at 3.03 Å) and 7 Sc at 2.90 to 3.01 Å"}, "lowest_mixture_of_other_formulas": [{"formula": "Sc5Sn3", "space_group": "P6_3/mcm", "share_of_atoms": 0.583, "formation_energy_eV_per_atom": -0.753, "structure_is_from": "the Materials Project"}, {"formula": "ScNi2", "space_group": "Fd-3m", "share_of_atoms": 0.312, "formation_energy_eV_per_atom": -0.488, "structure_is_from": "the Materials Project"}, {"formula": "Sc3Ni4Sn3", "space_group": "P3m1", "share_of_atoms": 0.104, "formation_energy_eV_per_atom": -0.634, "structure_is_from": "our own calculations"}], "energy_above_that_mixture_meV_per_atom": 66}, "structure": {"cell": {"a": 5.678, "b": 4.315, "c": 6.958, "beta": 113.27}, "sites": [["Sc", "2e", 0.1554, 0.25, 0.4316], ["Sc", "2e", 0.256, 0.25, 0.9203], ["Ni", "2e", 0.6387, 0.25, 0.3166], ["Sn", "2e", 0.6798, 0.25, 0.7643]], "relaxed_in": "r²SCAN", "before_relaxation": {"source": "a guess, made by putting other elements into a known structure and scaling its cell", "space_group": "P2_1/m", "cell": {"a": 5.65, "b": 4.364, "c": 6.97, "beta": 112.47}, "sites": [["Sc", "2e", 0.1649, 0.25, 0.4335], ["Sc", "2e", 0.2553, 0.25, 0.9168], ["Ni", "2e", 0.6502, 0.25, 0.3092], ["Sn", "2e", 0.6963, 0.25, 0.7743]]}}, "notes_on_the_results": {"notes": ["No lower state came from starting with parallel spins."]}, "run_times": {"relaxation_and_ground_state": ["The learned potential PET-OMat, first guess at the structure, which DFT may not use (8 atoms): 11 s on 4 vCPUs (AMD EPYC).", "r²SCAN single point, 4 runs (8 atoms): from 9 s (200 k-points, light settings) to 23 s (200 k-points, spin-polarised, light settings) on 4 vCPUs (AMD EPYC), summing to 66 s.", "r²SCAN single point (8 atoms, 560 k-points): 11 s on 16 vCPUs (AMD EPYC).", "r²SCAN relaxation (8 atoms, 270 k-points, 8 steps): 18 s on 16 vCPUs (AMD EPYC).", "r²SCAN single point with band energies (8 atoms, 270 k-points, bands at 428 k-points): 11 s on 16 vCPUs (AMD EPYC).", "r²SCAN single point with density of states (8 atoms, 120 k-points, 960-point k-mesh for the density of states): 12 s on 16 vCPUs (AMD EPYC).", "r²SCAN+SOC single point with density of states (8 atoms, 120 k-points, 960-point k-mesh for the density of states): 37 s on 16 vCPUs (AMD EPYC).", "Together these used 29 vCPU-minutes."]}}